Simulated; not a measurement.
{"formula": "C18H16N2O2", "space_group": "P-1", "property": "electric field gradients and quadrupole couplings", "method": {"name": "r²SCAN+rVV10", "program": "dft", "known_error": "In our tests on 74 crystals, 83 quadrupole couplings of various elements lay typically 10% from the measured ones, and within 25% four times in five, though small ones can be far off."}, "notes": ["The gradients are for atoms at rest. Vzz is the tensor's principal value of largest size. A coupling is the size of eQVzz/h, for the isotope's tabulated quadrupole moment Q (Stone, IAEA, INDC(NDS)-0833, 2021). A site's number counts its element's sites in the structure's order.", "Our tests had no ²H, and no ¹⁴N in a molecule. Where water or a CH₃, NH₃ or NH₄ group turns, a measured coupling is an average, and can be far smaller.", "The remaining notes are on the crystal's structure and ground state.", "In a crystal of molecules, the gap in r²SCAN+rVV10 was typically 35 to 45% narrower than by G₀W₀ in our tests."], "values": {"sites": {"C1": {"Vzz_1e21_V_per_m2": 0.98, "asymmetry": 0.22}, "C2": {"Vzz_1e21_V_per_m2": 3.18, "asymmetry": 0.1}, "C3": {"Vzz_1e21_V_per_m2": 1.36, "asymmetry": 0.48}, "C4": {"Vzz_1e21_V_per_m2": -3.53, "asymmetry": 0.18}, "C5": {"Vzz_1e21_V_per_m2": 3.67, "asymmetry": 0.14}, "C6": {"Vzz_1e21_V_per_m2": 2.99, "asymmetry": 0.13}, "C7": {"Vzz_1e21_V_per_m2": -3.51, "asymmetry": 0.19}, "C8": {"Vzz_1e21_V_per_m2": 2.97, "asymmetry": 0.07}, "C9": {"Vzz_1e21_V_per_m2": 1.51, "asymmetry": 0.35}, "C10": {"Vzz_1e21_V_per_m2": 2.72, "asymmetry": 0.72}, "C11": {"Vzz_1e21_V_per_m2": 3.14, "asymmetry": 0.43}, "C12": {"Vzz_1e21_V_per_m2": 3.3, "asymmetry": 0.64}, "C13": {"Vzz_1e21_V_per_m2": 2.85, "asymmetry": 0.48}, "C14": {"Vzz_1e21_V_per_m2": 2.9, "asymmetry": 0.67}, "C15": {"Vzz_1e21_V_per_m2": 3.45, "asymmetry": 0.62}, "C16": {"Vzz_1e21_V_per_m2": 2.72, "asymmetry": 0.21}, "C17": {"Vzz_1e21_V_per_m2": 2.79, "asymmetry": 0.12}, "C18": {"Vzz_1e21_V_per_m2": 3.78, "asymmetry": 0.07}, "H1": {"Vzz_1e21_V_per_m2": 2.91, "asymmetry": 0.1, "isotope": "2H", "quadrupole_coupling_size_MHz": 0.201, "highest_NQR_line_MHz": 0.156}, "H2": {"Vzz_1e21_V_per_m2": 2.89, "asymmetry": 0.07, "isotope": "2H", "quadrupole_coupling_size_MHz": 0.2, "highest_NQR_line_MHz": 0.153}, "H3": {"Vzz_1e21_V_per_m2": 2.85, "asymmetry": 0.04, "isotope": "2H", "quadrupole_coupling_size_MHz": 0.197, "highest_NQR_line_MHz": 0.15}, "H4": {"Vzz_1e21_V_per_m2": 2.79, "asymmetry": 0.07, "isotope": "2H", "quadrupole_coupling_size_MHz": 0.193, "highest_NQR_line_MHz": 0.148}, "H5": {"Vzz_1e21_V_per_m2": 2.84, "asymmetry": 0.06, "isotope": "2H", "quadrupole_coupling_size_MHz": 0.196, "highest_NQR_line_MHz": 0.15}, "H6": {"Vzz_1e21_V_per_m2": 2.84, "asymmetry": 0.07, "isotope": "2H", "quadrupole_coupling_size_MHz": 0.196, "highest_NQR_line_MHz": 0.151}, "H7": {"Vzz_1e21_V_per_m2": 2.93, "asymmetry": 0.09, "isotope": "2H", "quadrupole_coupling_size_MHz": 0.202, "highest_NQR_line_MHz": 0.156}, "H8": {"Vzz_1e21_V_per_m2": 2.75, "asymmetry": 0.07, "isotope": "2H", "quadrupole_coupling_size_MHz": 0.19, "highest_NQR_line_MHz": 0.146}, "H9": {"Vzz_1e21_V_per_m2": 2.32, "asymmetry": 0.15, "isotope": "2H", "quadrupole_coupling_size_MHz": 0.16, "highest_NQR_line_MHz": 0.126}, "H10": {"Vzz_1e21_V_per_m2": 2.77, "asymmetry": 0.07, "isotope": "2H", "quadrupole_coupling_size_MHz": 0.192, "highest_NQR_line_MHz": 0.147}, "H11": {"Vzz_1e21_V_per_m2": 2.79, "asymmetry": 0.08, "isotope": "2H", "quadrupole_coupling_size_MHz": 0.192, "highest_NQR_line_MHz": 0.148}, "H12": {"Vzz_1e21_V_per_m2": 2.89, "asymmetry": 0.09, "isotope": "2H", "quadrupole_coupling_size_MHz": 0.2, "highest_NQR_line_MHz": 0.154}, "H13": {"Vzz_1e21_V_per_m2": 2.51, "asymmetry": 0.17, "isotope": "2H", "quadrupole_coupling_size_MHz": 0.173, "highest_NQR_line_MHz": 0.137}, "H14": {"Vzz_1e21_V_per_m2": 2.85, "asymmetry": 0.07, "isotope": "2H", "quadrupole_coupling_size_MHz": 0.197, "highest_NQR_line_MHz": 0.151}, "H15": {"Vzz_1e21_V_per_m2": 2.89, "asymmetry": 0.05, "isotope": "2H", "quadrupole_coupling_size_MHz": 0.199, "highest_NQR_line_MHz": 0.152}, "H16": {"Vzz_1e21_V_per_m2": 2.8, "asymmetry": 0.04, "isotope": "2H", "quadrupole_coupling_size_MHz": 0.193, "highest_NQR_line_MHz": 0.147}, "O1": {"Vzz_1e21_V_per_m2": 14.5, "asymmetry": 0.69, "isotope": "17O", "quadrupole_coupling_size_MHz": 8.95, "highest_NQR_line_MHz": 2.49}, "O2": {"Vzz_1e21_V_per_m2": 14.6, "asymmetry": 0.69, "isotope": "17O", "quadrupole_coupling_size_MHz": 9.03, "highest_NQR_line_MHz": 2.51}, "N1": {"Vzz_1e21_V_per_m2": -8.23, "asymmetry": 0.16, "Vzz_axis": "at 58° to its shortest bond (to C)", "isotope": "14N", "quadrupole_coupling_size_MHz": 4.07, "highest_NQR_line_MHz": 3.22}, "N2": {"Vzz_1e21_V_per_m2": -8.28, "asymmetry": 0.16, "Vzz_axis": "at 58° to its shortest bond (to C)", "isotope": "14N", "quadrupole_coupling_size_MHz": 4.09, "highest_NQR_line_MHz": 3.23}}}, "structure": {"cell": {"a": 7.333, "b": 9.826, "c": 10.404, "alpha": 79.22, "beta": 74.16, "gamma": 76.55}, "sites": [["C", "2i", 0.0226, 0.154, 0.1598], ["C", "2i", 0.0503, 0.1519, 0.4206], ["C", "2i", 0.1312, 0.8258, 0.6054], ["C", "2i", 0.145, 0.8245, 0.7369], ["C", "2i", 0.1594, 0.6331, 0.302], ["C", "2i", 0.1695, 0.5348, 0.2193], ["C", "2i", 0.2036, 0.1348, 0.1875], ["C", "2i", 0.2066, 0.7633, 0.2433], ["C", "2i", 0.2184, 0.1331, 0.319], ["C", "2i", 0.2281, 0.5683, 0.0791], ["C", "2i", 0.2392, 0.4636, 0.9943], ["C", "2i", 0.2632, 0.7887, 0.1035], ["C", "2i", 0.3022, 0.4753, 0.8594], ["C", "2i", 0.3154, 0.3652, 0.7799], ["C", "2i", 0.3208, 0.1323, 0.7672], ["C", "2i", 0.3431, 0.3975, 0.6397], ["C", "2i", 0.3492, 0.1562, 0.6278], ["C", "2i", 0.3599, 0.2923, 0.5628], ["H", "2i", 0.0132, 0.1532, 0.0578], ["H", "2i", 0.061, 0.1486, 0.5229], ["H", "2i", 0.1141, 0.6092, 0.4108], ["H", "2i", 0.1327, 0.432, 0.2608], ["H", "2i", 0.2013, 0.8447, 0.3024], ["H", "2i", 0.1901, 0.3683, 0.0484], ["H", "2i", 0.2618, 0.8116, 0.5255], ["H", "2i", 0.3028, 0.8888, 0.0542], ["H", "2i", 0.3151, 0.7662, 0.8585], ["H", "2i", 0.3156, 0.0267, 0.8203], ["H", "2i", 0.3473, 0.571, 0.8026], ["H", "2i", 0.3604, 0.1197, 0.3371], ["H", "2i", 0.3389, 0.158, -0.0007], ["H", "2i", 0.3497, 0.5055, 0.5938], ["H", "2i", 0.3623, 0.0693, 0.5733], ["H", "2i", 0.3827, 0.3149, 0.454], ["O", "2i", 0.3229, 0.8037, 0.7602], ["O", "2i", 0.3677, 0.117, 0.0892], ["N", "2i", 0.2749, 0.6949, 0.0231], ["N", "2i", 0.3042, 0.2328, 0.8419]], "relaxed_in": "r²SCAN+rVV10", "starting_structure": "a measured one from the Crystallography Open Database"}, "ground_state": {"method": "r²SCAN+rVV10", "program": "dft", "energy_above_hull_meV_per_atom": 199, "magnetic_order": "none"}, "notes_on_the_results": {"notes": ["By Löwdin's projections, N1's p orbital along the axis of Vzz holds 1.56 electrons, and the two across it 1.17 each on average; N2's p orbital along the axis of Vzz holds 1.56 electrons, and the two across it 1.17 each on average. These counts move charge from anions to cations, so they compare only between sites with like neighbours, and to about 0.03 electron. In our tests such counts followed large changes of a gradient, but not always those of about 10%.", "The remaining notes are on the crystal's structure and ground state.", "Its volume ends 6% smaller than in the measured structure from which it began. The calculation leaves out thermal and zero-point expansion."]}, "run_times": {"this_property": ["r²SCAN+rVV10 single point with electric field gradients (76 atoms, 60 k-points): 31 s on 16 vCPUs (AMD EPYC).", "r²SCAN+rVV10 single point (76 atoms, 60 k-points): 61 s on 16 vCPUs (AMD EPYC).", "Together these used 25 vCPU-minutes."]}}